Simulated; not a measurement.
{"material": "amorphous In₅₃Ge₂₂Zn₁₃Al₁₂ oxide", "nominal_atomic_percent": {"Al": 4.72, "Ge": 8.64, "In": 20.83, "O": 60.71, "Zn": 5.11}, "how_its_cells_were_made": "The learned potential PET-MAD-S 1.6 cooled 6 melts of about 99 atoms (starting temperature 3400 to 3900 K) at 76 to 85 K/ps, with its pressure corrected to DFT's, to 45% of their starting temperature, and then to 300 K in a few ps. VASP, in r²SCAN+rVV10 without spin, then relaxed each glass's atoms and volume at 0 K. Springs kept the hot anions from pairing. So fast a quench leaves more disorder than a real glass has, and the composition may really crystallise or unmix.", "cells": 5, "density": {"method": "The volume that VASP's r²SCAN+rVV10 gave after the learned potential's quench.", "known_error": "It was 4% from the measured density (root mean square) in 45 oxide glasses and dense films.", "g_per_cm3": 5.73}, "thermal_conductivity": {"method": "Calculated by the harmonic theory of Allen and Feldman, in r²SCAN+rVV10 without spin, by our plane-wave PAW DFT code. That relaxed each cell's atoms again at its volume, to 0.003 eV/Å, and found its force constants by perturbation theory, at 500 eV and Γ. They were interpolated to 4×4×4 wavevectors, with the long-ranged forces of the Born charges. A mode's diffusivity sums its couplings to the others by the heat flux, and we gave that sum's delta function a Gaussian's standard deviation of 1.1 meV, which is four spacings of the lower half of the modes. The modes have Bose–Einstein statistics, and the structure is frozen at every temperature. Anharmonicity, the long free paths of sound waves, any electrons' heat and a film's interfaces are left out.", "known_error": "It usually reads low, and it failed its check on films. For about 55 bulk oxide glasses at room temperature, it gave a median 0.8 of the measured value, and 0.65 to 1.1 for eight in ten. About a quarter of those were measured as diffusivities, which we multiplied by our own heat capacities. For 19 oxide and nitride films the median was 0.8 too, but that range was 0.5 to 1.6, and it predicted the changes between one laboratory's films no better than assuming none. In–Zn and In–Ga–Zn oxides read 0.45 to 0.75, and no oxide of Hf or Zr could be checked. Other temperatures are nearly unchecked, and the cold values can be much lower still, as Si₃N₄'s was at 100 K.", "numerical_tests": "In tests on three to fourteen oxide cells each, other k-points, a higher cutoff or HSE06 moved the value at 300 K by under 2%. Twice the atoms moved Al₂O₃'s by 2%, and SiO₂'s by −1 ± 8%. VASP's force constants, with our own sum, agreed within 3% in two cells.", "at_300_k_w_per_m_k": 0.698, "its_standard_error_over_the_cells": 0.03, "by_cell_at_300_k_w_per_m_k": {"1": 0.695, "2": 0.762, "3": 0.61, "4": 0.723, "5": 0.698}, "thermal_diffusivity_at_300_k_mm2_per_s": 0.288, "by_temperature_w_per_m_k": {"100 K": 0.397, "150 K": 0.519, "200 K": 0.601, "250 K": 0.658, "300 K": 0.698, "400 K": 0.747, "500 K": 0.774, "600 K": 0.79}}, "minimum_thermal_conductivity": {"method": "Cahill and Pohl's formula, for comparison, with the speeds of sound from Voigt's averages of VASP's r²SCAN+rVV10 elastic constants. For those a learned potential proposed how the ions follow a strain.", "known_error": "For about 75 oxides and nitrides, the value at 300 K was a median 1.0 times the measured one, and 0.7 to 1.6 for eight in ten. Such cells' Young's moduli average about a fifth under the measured ones, so the speeds are probably a tenth low.", "longitudinal_and_transverse_speeds_km_per_s": [5.05, 2.56], "at_300_k_w_per_m_k": 0.92, "at_high_temperature_w_per_m_k": 1.0}, "thermodynamics": {"method": "Our harmonic sums over the same r²SCAN+rVV10 modes of our DFT code, at constant volume.", "known_error": "They weren't checked against measurements. They leave out anharmonicity, expansion, the glass transition and the configurational entropy.", "heat_capacity_j_per_g_k": {"100 K": 0.185, "150 K": 0.269, "200 K": 0.335, "250 K": 0.385, "300 K": 0.422, "400 K": 0.471, "500 K": 0.499, "600 K": 0.516}, "vibrational_entropy_at_300_k_j_per_k_and_mole_of_atoms": 20.6, "zero_point_energy_mev_per_atom": 68.3}, "vibrations": {"method": "Our sums over the same harmonic r²SCAN+rVV10 modes and Allen–Feldman diffusivities of our DFT code, with the cells pooled. A participation ratio is 1 where all atoms share a mode's energy equally.", "known_error": "They weren't checked against measurements. In four cells of various glasses, VASP's wavenumbers agreed within about 5 cm⁻¹ (root mean square). So small a cell describes the lowest band poorly, and overstates a localised mode's participation ratio.", "columns": ["per cent of the modes", "their mean diffusivity in mm²/s", "per cent of the conductivity at 300 K", "their mean participation ratio at Γ", "per cent of the infrared intensity at Γ, by the Born charges of every cell"], "by_wavenumber_per_cm": {"0 to 50": [1.9, 0.747, 6.6, 0.18, 0.2], "50 to 100": [8.6, 0.462, 18.0, 0.26, 1.0], "100 to 150": [10.7, 0.392, 18.7, 0.31, 1.9], "150 to 200": [9.5, 0.339, 14.0, 0.37, 3.8], "200 to 250": [8.3, 0.271, 9.4, 0.39, 4.8], "250 to 300": [7.5, 0.212, 6.4, 0.38, 4.9], "300 to 350": [6.7, 0.206, 5.2, 0.32, 7.5], "350 to 400": [6.2, 0.206, 4.5, 0.3, 8.4], "400 to 450": [5.9, 0.213, 4.2, 0.27, 12.4], "450 to 500": [5.9, 0.218, 4.0, 0.25, 10.8], "500 to 550": [5.2, 0.199, 2.9, 0.21, 7.7], "550 to 600": [4.5, 0.167, 1.9, 0.19, 6.0], "600 to 650": [4.2, 0.133, 1.3, 0.15, 5.9], "650 to 700": [3.4, 0.124, 0.9, 0.13, 6.5], "700 to 750": [4.4, 0.143, 1.2, 0.12, 8.2], "750 to 800": [3.2, 0.117, 0.6, 0.1, 4.3], "800 to 850": [2.3, 0.081, 0.3, 0.06, 3.2], "850 to 900": [1.2, 0.041, 0.1, 0.03, 1.5], "900 to 950": [0.4, 0.027, 0.0, 0.03, 0.8], "950 to 1000": [0.1, 0.029, 0.0, 0.01, 0.2]}}, "dielectric_response": {"method": "Perturbation theory in r²SCAN+rVV10 by our DFT code, on a shifted 2×2×2 mesh, with the ions' part from the harmonic modes at Γ. One soft mode can dominate that part in a cell, so these are medians over every cell.", "known_error": "These weren't themselves checked against measurements. In 356 oxide cells both constants were a median 2% above those of a method in VASP, whose static constant erred by about 25% against measured oxides. That one was 1.6 to 1.8 times too high for five of nine films with much La or Zr, and only 0.4 to 0.6 of the four highest measured constants, those of Nb₂O₅, SrTa₂O₆, LaLuO₃ and a bismuth borate.", "electronic_dielectric_constant": 3.86, "static_dielectric_constant": 12.3, "mean_born_charges_e": {"Al": 2.85, "Ge": 3.42, "In": 3.22, "O": -2.0, "Zn": 2.13}}, "notes_on_the_results": {"remarks": ["One melt gave no relaxation. The relaxation stalled."]}, "run_times": ["r²SCAN+rVV10 relaxation, perturbation theory with a field and Allen–Feldman sums in our DFT code, 5 runs (97 to 102 atoms): 528 to 700 s each on 16 vCPUs (AMD EPYC)."]}